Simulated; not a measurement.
{"formula": "Cs4GeSe4", "space_group": "P4_2/nmc", "property": "relaxed structure and formation energy", "method": {"name": "r²SCAN+rVV10", "program": "dft"}, "notes": ["A learned potential took the relaxation's first steps, and DFT finished it. No distortion of lower symmetry was looked for, except any that an order of spins or orbitals brings, so the crystal may be unstable against one.", "The hull is built from a list of measured and predicted phases of these elements, in the same method. Most of those were relaxed by a learned potential and then loosely by DFT, which in a few left the potential's cell as it was.", "The formation energy is relative to bcc Cs, diamond Ge and trigonal Se.", "The gap in r²SCAN+rVV10 is typically 20 to 30% too narrow, by our tests."], "values": {"formation_energy_eV_per_atom": -1.215, "energy_above_hull_meV_per_atom": 16, "cohesive_energy_eV_per_atom": 3.21, "band_gap_eV": 2.36, "gap_is_direct": true, "least_direct_gap_eV": 2.36, "density_g_per_cm3": 4.25, "volume_Å3_per_atom": 39.98, "magnetic_order": "none", "dimensions_of_bonding": 3, "is_polar": false, "nearest_neighbours_Å": {"Ge–Se": 2.37, "Cs–Se": 3.61}, "neighbours": {"Cs": "6 Se at 3.61 to 3.88 Å and 1 Ge at 3.72 Å", "Ge": "4 Se at 2.37 Å [GeSe₄ tetrahedron, angles 107 to 114°]", "Se": "1 Ge at 2.37 Å and 6 Cs at 3.61 to 3.88 Å"}, "lowest_mixture_of_other_formulas": [{"formula": "Cs3GeSe3", "space_group": "C2/c", "share_of_atoms": 0.778, "formation_energy_eV_per_atom": -1.207, "structure_is_from": "the Materials Project"}, {"formula": "Cs2Se2", "space_group": "Pbam", "share_of_atoms": 0.222, "formation_energy_eV_per_atom": -1.179, "structure_is_by_analogy": true}], "energy_above_that_mixture_meV_per_atom": -15}, "structure": {"origin_choice": 2, "cell": {"a": 9.894, "c": 7.351}, "sites": [["Cs", "8g", 0.25, 0.0291, 0.5898], ["Ge", "2a", 0.75, 0.25, 0.75], ["Se", "8g", 0.25, 0.5495, 0.0732]], "relaxed_in": "r²SCAN+rVV10", "before_relaxation": {"source": "a calculated one from the Alexandria database", "space_group": "P4_2/nmc", "origin_choice": 2, "cell": {"a": 10.095, "c": 7.556}, "sites": [["Cs", "8g", 0.25, 0.0247, 0.5878], ["Ge", "2a", 0.75, 0.25, 0.75], ["Se", "8g", 0.25, 0.5509, 0.0743]]}}, "notes_on_the_results": {"notes": ["The crystal lies 16 meV per atom above another structure of this formula, one built by analogy with a form of Cs₄SiSe₄, in space group P-43n. That structure has a formation energy of −1.231 eV per atom and 40.5 Å³ per atom, and is listed with 72 atoms in its primitive cell. On its own mesh of k-points, that structure's gap is 2.4 eV in r²SCAN+rVV10.", "The relaxed crystal is itself among the listed phases, one from Alexandria.", "No moments survive from a start with parallel spins.", "The band gap is direct, at Γ."], "on_the_method": {"known_error": "On compounds with a large volume per atom in our tests, it missed measured formation enthalpies by 0.06 eV per atom and volumes by 1.7% on average. Its competing phases and elements may have used any of our builds. Put on one zero, their energies agreed within 0.13 meV per atom in nine of ten, but about one magnetic run in fifty ended in another state."}}, "run_times": {"relaxation_and_ground_state": ["The learned potential PET-MAD, first guess at the structure, which DFT may not use (18 atoms): 13 s on 4 vCPUs (Intel Xeon).", "r²SCAN+rVV10 single point (18 atoms, 3×3×3 k-mesh, spin-polarised): 33 s on 4 vCPUs (Intel Xeon).", "r²SCAN+rVV10 relaxation, 2 runs (18 atoms): 11 s (54 k-points, 2 steps) and 15 s (3×3×3 k-mesh, 6 steps) on 16 vCPUs (Intel Xeon).", "r²SCAN+rVV10 single point with band energies, 2 runs (18 atoms, 3×3×3 k-mesh): 11 s (bands at 31 k-points) and 13 s (bands at 13 k-points) on 16 vCPUs (Intel Xeon).", "Together these used 16 vCPU-minutes."]}}